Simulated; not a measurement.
{"step": "Mo(NH)(OH)Cl* → Mo(NH)(OH)* + Cl*", "face": "β-Mo₂N(001)", "about": "Part of a network of reactions for the thermal atomic layer deposition of Mo2N on itself. The slab was cut from the crystal at rev-vdW-DF2's lattice (a = 4.244, c = 7.987 Å), and is 10.3 Å thick, with its lowest 67% of atoms held and Mo and N outermost. In rev-vdW-DF2 it had the lowest surface energy of 12 endings with the film's own formula, of 8 low-index faces that aren't polar, each in its smallest cell. In rev-vdW-DF2's tests of this slab with Cl, CO and an adatom, a finer k-mesh than the energies' moved an energy of adsorption by up to 0.03 eV (1.3%), a wider cell (where the site was the same) by 0.01 eV (0.4%), and more held layers by 0.01 eV (0.6%), where the percentages are of those energies' mean size. In rev-vdW-DF2 3.5% of the bulk crystal's phonon modes are imaginary, down to 125i cm⁻¹, so it may distort, though this slab didn't. By that functional's static energies this ending would take up more N wherever the film is stable, so a lone fragment here binds to a face that would probably be partly covered. Vibrations are taken on a rigid slab, so by the reduced mass the stretch of a bond to one of its N, other than H's, can be a quarter or more too low. The film is taken to be this form of the crystal, though it may grow in another, or be amorphous.", "method": "Plane-wave PAW DFT in our DFT code. rev-vdW-DF2 made the structures and vibrations, from starts that learned potentials proposed, and r²SCAN+rVV10, optB88-vdW and RPBE are single points on those structures. optB88-vdW is close kin to rev-vdW-DF2, so their agreement shows little, and RPBE has no dispersion, so it binds large fragments too weakly. A star marks what is adsorbed. Each fragment is alone in its cell on a clean face, where a film that grows is crowded and rough. Energies are electronic, with no zero-point energy unless they say so. The slab is Mo72N36, with its lowest 72 atoms held, in a cell of 1.08 nm² by 25 Å, with a dipole correction. Its k-mesh is 2×2 shifted for structures and 3×3 shifted for energies, which are extrapolated from a Gaussian smearing of 0.2 eV. Each energy had a search for lower electronic states. rev-vdW-DF2's also tested for a magnet, and the other methods have spin only where it found one. Wavenumbers are with the slab held still, so by the reduced mass the stretch of a bond to one of its atoms is too low, by up to about half where that atom is much the lighter. Reactants and products are each at their lowest found, and apart, from runs that aren't among those timed here. Atoms count as bonded within 1.22 times the sum of their covalent radii plus 0.1 Å, and hollows of different stacking aren't told apart.", "search": "The learned potential PET-MAD began 18 scans and 40 guesses with the bonds half made, and refined the lowest, which it also tried at 24 other places. Another learned potential climbed from 32 copies of the lowest tops. DFT tried 3 of the lowest paths, and a lower one may exist. Moves between sites and conformers are taken to be faster than the step. One calculator jumped between all these structures, which is the likely cause of any warning on its trajectory's energy.", "known_errors": ["Against 15 barriers of small molecules on Ru, Rh, Ir and NiAl, derived from measurements (three are those of functionals that match molecular beams, one of them RPBE), the mean absolute error was 0.41 eV (46% of the mean size) in rev-vdW-DF2, 0.50 (55%) in r²SCAN+rVV10, 0.35 (39%) in optB88-vdW and 0.16 (18%) in RPBE. On average rev-vdW-DF2 put the 7 from the gas 0.56 eV (77%) too low, the 5 splittings on the surface 0.29 eV (31%) too low and the 3 recombinations 0.28 eV (22%) too high. In rev-vdW-DF2, 29 differences between them of over 0.2 eV (0.87 on average) were 58% off, and 86% had the right sign. So rev-vdW-DF2 missed our pass mark (0.2 eV and 25%, with differences under 50% off and 85% right in sign). RPBE met it. Trends between faces are barely tested. No measured case had a halogen, a precursor or a large ligand, or was on Mo or a silicide.", "In all 26 whole reactions that were checked against tabulated enthalpies (of metal halides, carbonyls and RuO₄), all four methods put the way from the gaseous precursor to the film too far uphill, by a mean 1.6 to 1.9 eV a molecule (47% to 57% of the mean size). Their spread doesn't show this error, and how it's shared among the steps is unknown.", "A random 162 steps were searched again on PET-MAD alone, about three times as hard and from another seed. In rev-vdW-DF2 its top was over 0.1 eV lower (about 14% of a typical barrier) in 24, and that much higher in 11. Only 10 of the lower ones were converged saddles that lead to the products, and those were at most 0.5 eV lower.", "As a test of the program alone, VASP made r²SCAN+rVV10 single points on the same structures for 1099 steps of smaller fragments without spin. Its barriers differed from our DFT code's by a mean 0.004 eV (0.6% of their mean size), and by at most 0.03."], "outcome": "The top is a saddle that was converged on DFT's forces, with a negative curvature along its mode. DFT relaxations from its two sides gave the structures before and after it. Those could stop at 0.05 eV/Å, so either may be a shelf and no true minimum.", "top_above_the_reactants_eV": {"rev-vdW-DF2": 0.09, "r²SCAN+rVV10": 0.11, "optB88-vdW": 0.09, "RPBE": 0.09, "range": "0.02 eV, of values near zero (0.02 eV without RPBE)"}, "reaction_energy_eV": {"rev-vdW-DF2": -0.27, "r²SCAN+rVV10": -0.2, "optB88-vdW": -0.26, "RPBE": -0.21, "range": "0.07 eV, 30% of their mean size (0.07 eV without RPBE)", "signs": "agree"}, "rates": {"about": "By transition-state theory, at kT/h over the highest in free energy of the top and the two sides, with no tunnelling, diffusion or count of equivalent paths. Where two fragments meet, a constant is per site, and is to be multiplied by both coverages. The adsorbate's atoms vibrate harmonically on a rigid slab, with imaginary modes and those under 50 cm⁻¹ raised to that, which understates the entropy of what is loosely bound.", "°C": [200, 300, 400], "forward": {"rev-vdW-DF2_zero_point_change_to_the_top_eV": -0.02, "rev-vdW-DF2_prefactor_over_the_top_at_300_°C_per_s": "2.5e+12", "log10_rate_constant_per_s": {"rev-vdW-DF2": [11.6, 11.8, 11.9], "r²SCAN+rVV10": [11.4, 11.6, 11.7], "optB88-vdW": [11.6, 11.8, 11.9], "RPBE": [11.6, 11.7, 11.9], "range": [0.2, 0.2, 0.2], "range_without_RPBE": [0.2, 0.2, 0.2]}}, "backward": {"rev-vdW-DF2_zero_point_change_to_the_top_eV": 0.0, "rev-vdW-DF2_prefactor_over_the_top_at_300_°C_per_s": "2.4e+12", "log10_rate_constant_per_s": {"rev-vdW-DF2": [8.6, 9.2, 9.7], "r²SCAN+rVV10": [9.1, 9.7, 10.1], "optB88-vdW": [8.7, 9.4, 9.8], "RPBE": [9.2, 9.8, 10.1], "range": [0.6, 0.6, 0.4], "range_without_RPBE": [0.5, 0.5, 0.4]}}}, "in_rev-vdW-DF2": {"apart": {"Mo(NH)(OH)Cl*": "Mo to 4 Mo; Cl to 1 Mo; N to 1 Mo; O to 1 Mo", "Mo(NH)(OH)*": "Mo to 4 Mo; N to 1 Mo; O to 1 Mo", "Cl*": "Cl to 2 Mo"}, "along_the_path": {"before": {"eV_against_the_top_on_the_structures_mesh": -0.01, "parting_Mo1–Cl2_Å": 2.67, "bonded": "Mo to 4 Mo; Cl to 1 Mo; N to 1 Mo; O to 1 Mo"}, "top": {"eV_against_the_top_on_the_structures_mesh": 0.0, "parting_Mo1–Cl2_Å": 2.92, "bonded": "Mo to 4 Mo; Cl to 1 Mo; N to 1 Mo; O to 1 Mo"}, "after": {"eV_against_the_top_on_the_structures_mesh": -0.42, "parting_Mo1–Cl2_Å": 4.92, "bonded": "Mo to 4 Mo; Cl to 2 Mo; N to 1 Mo; O to 1 Mo"}}, "at_the_top": {"bonds_to_the_slab_Å": {"Mo1–Mo(s)": [2.63, 2.7, 2.75, 2.83], "Cl2–Mo(s)": [2.47], "N3–Mo(s)": [2.05], "O5–Mo(s)": [2.14]}, "own_bonds_Å": {"Mo1–Cl2": 2.92, "Mo1–N3": 1.87, "N3–H4": 1.02, "Mo1–O5": 2.05, "O5–H6": 0.97}, "bader_charge_e": -1.04, "bader_charges_e": {"Mo1": 0.95, "Cl2": -0.62, "N3": -1.16, "H4": 0.38, "O5": -1.15, "H6": 0.56}, "work_function_eV": {"clean": 4.15, "with_it": 4.1}, "d_band_centre_of_the_bonded_atoms_when_clean_eV": -0.3, "largest_move_of_a_slab_atom_Å": 0.15, "wavenumbers_cm-1": "45i 83 103 133 187 196 220 241 341 425 430 497 537 669 684 738 3418 3634", "structure_Å": "Mo1 0.00 0.00 1.54; Cl2 1.90 -2.13 2.14; N3 1.30 1.32 1.78; H4 1.74 1.90 2.50; O5 -1.43 -1.43 1.85; H6 -2.30 -1.19 2.23; Mo(s) -1.53 -1.53 -0.29; Mo(s) 1.48 1.46 -0.26; Mo(s) -1.44 1.37 -0.18; Mo(s) 1.42 -1.50 -0.20"}}, "run_times": ["a search for a fragment's poses with the learned potential PET-MAD (114 atoms): 1,218 s on 16 vCPUs (Intel Xeon).", "a search for a step's saddles with the learned potential PET-MAD (114 atoms): 654 s on 16 vCPUs (Intel Xeon).", "rev-vdW-DF2 search for a saddle and its ends in our DFT code, with the learned potential PET-MAD choosing the steps, 2 runs (114 atoms): 512 to 4,125 s each on 16 vCPUs (AMD EPYC, Intel Xeon).", "rev-vdW-DF2 relaxation of a slab in our DFT code (108 atoms): 56 s on 16 vCPUs (AMD EPYC).", "rev-vdW-DF2 single point on a slab in our DFT code, with a search for lower electronic states, 3 runs (108 to 114 atoms): 35 to 1,395 s each on 16 vCPUs (AMD EPYC, Intel Xeon).", "r²SCAN+rVV10 single point on a slab in our DFT code, with a search for lower electronic states, 2 runs (108 to 114 atoms): 324 to 332 s each on 16 vCPUs (AMD EPYC, Intel Xeon).", "optB88-vdW single point on a slab in our DFT code, with a search for lower electronic states, 2 runs (108 to 114 atoms): 130 to 247 s each on 16 vCPUs (Intel Xeon).", "RPBE single point on a slab in our DFT code, with a search for lower electronic states, 2 runs (108 to 114 atoms): 61 to 180 s each on 16 vCPUs (AMD EPYC, Intel Xeon).", "searches for saddles and their ends with a learned potential, and not DFT (114 atoms): 26 s on one shared H100.", "rev-vdW-DF2 force constants of an adsorbate by finite differences in our DFT code (114 atoms): 1,028 s on 16 vCPUs (AMD EPYC)."]}